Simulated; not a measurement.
{"formula": "Ni3Zn2", "space_group": "Fdd2", "property": "relaxed structure and formation energy", "method": {"name": "r²SCAN", "program": "dft", "known_error": "On magnetic metals in our tests, it missed measured formation enthalpies by 0.08 eV per atom and volumes by 2% on average. Its competing phases and elements may have used any of our builds. Put on one zero, their energies agreed within 0.13 meV per atom in nine of ten, but about one magnetic run in fifty ended in another state."}, "notes": ["A learned potential took the relaxation's first steps, and DFT finished it. No distortion of lower symmetry was looked for, except any that an order of spins or orbitals brings, so the crystal may be unstable against one.", "The hull is built from a list of measured and predicted phases of these elements, in the same method. Most of those were relaxed by a learned potential and then loosely by DFT, which in a few left the potential's cell as it was.", "In our tests the cohesive energies of 22 transition metals missed by 0.4 eV per atom on average, and a compound carries its elements' errors in proportion.", "The states at the Fermi level are averaged over about 0.1 eV.", "A label such as Ni1 counts that element's sites, in the structure's order.", "The formation energy is relative to ferromagnetic fcc Ni and hcp Zn.", "Our list of phases has no other structure of this formula, so none was compared."], "caution": "Some of these results are doubtful; see the notes after them.", "structure": {"cell": {"a": 8.497, "b": 12.097, "c": 4.464}, "sites": [["Ni", "8a", 0, 0, 0], ["Ni", "16b", 0.0362, 0.0985, 0.4729], ["Zn", "16b", 0.025, 0.1998, 0.9492]], "relaxed_in": "r²SCAN", "before_relaxation": {"source": "a calculated one from the Alexandria database", "space_group": "Fdd2", "cell": {"a": 8.597, "b": 12.28, "c": 4.539}, "sites": [["Ni", "8a", 0, 0, 0], ["Ni", "16b", 0.0392, 0.0993, 0.4676], ["Zn", "16b", 0.0276, 0.1996, 0.9425]]}}, "values": {"formation_energy_eV_per_atom": -0.095, "energy_above_hull_meV_per_atom": 108, "cohesive_energy_eV_per_atom": 3.48, "band_gap_eV": 0.0, "states_at_fermi_level_per_eV_per_atom": 0.62, "unenhanced_sommerfeld_coefficient_mJ_per_K2_per_mol_of_atoms": 1.45, "density_g_per_cm3": 8.88, "volume_Å3_per_atom": 11.47, "magnetic_order": "antiferromagnetic", "kind_of_order_is_decided_in_this_method": false, "net_moment_μB_per_formula_unit": 0.0, "dimensions_of_bonding": 3, "is_polar": true, "nearest_neighbours_Å": {"Ni–Zn": 2.41}, "neighbours": {"Ni1": "6 Zn (2 at 2.41, 2 at 2.44 and 2 at 2.57 Å) and 6 Ni (2 at 2.44, 2 at 2.66 and 2 at 2.77 Å) [distorted anticuboctahedron]", "Ni2": "6 Zn at 2.44 to 2.64 Å and 6 Ni at 2.44 to 2.77 Å", "Zn": "9 Ni at 2.41 to 2.64 Å and 2 Zn at 2.58 Å"}, "lowest_mixture_of_other_formulas": [{"formula": "NiZn", "space_group": "P4/mmm", "share_of_atoms": 0.8, "formation_energy_eV_per_atom": -0.254, "structure_is_from": "the Materials Project"}, {"formula": "Ni", "share_of_atoms": 0.2}], "energy_above_that_mixture_meV_per_atom": 108}, "notes_on_the_results": {"notes": ["The magnetic order is undecided, since the lowest states are too close to rank with confidence. Only some starts reach its moments, and DFT often gives such a metal moments that the real one lacks, so this one's may not be real."]}, "run_times": {"relaxation_and_ground_state": ["The learned potential PET-OMat, first guess at the structure, which DFT may not use (10 atoms): 8 s on 4 vCPUs (Intel Xeon).", "r²SCAN single point, 8 runs (10 atoms): from 45 s (81 k-points, spin-polarised) to 3.9 min (324 k-points, spin-polarised, light settings) on 4 vCPUs (Intel Xeon), summing to 18 min.", "r²SCAN single point, 10 runs (spin-polarised): from 8 s (10 atoms, 324 k-points, light settings) to 3.1 min (40 atoms, 96 k-points, light settings) on 16 vCPUs, summing to 13 min.", "r²SCAN relaxation, 3 runs (10 atoms, spin-polarised): from 21 s (324 k-points, 6 steps) to 2.2 min (768 k-points, 5 steps) on 16 vCPUs, summing to 3.1 min.", "r²SCAN single point with band energies (10 atoms, 768 k-points, bands at 516 k-points, spin-polarised): 2.4 min on 16 vCPUs (Intel Xeon).", "Together these used 6.2 vCPU-hours."]}}